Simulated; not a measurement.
{"formula": "Rb2K3TlBr6", "space_group": "C2/m", "property": "relaxed structure and formation energy", "method": {"name": "r²SCAN+rVV10", "program": "our DFT code"}, "notes": ["A learned potential took the relaxation's first steps, and DFT finished it. No distortion of lower symmetry was looked for, except any that an order of spins or orbitals brings, so the crystal may be unstable against one.", "The values with spin–orbit coupling rest on a further run, with no atom moved. All the others leave it out. In our tests on six compounds, our DFT code and VASP differed by 0.01 eV per atom on average in the coupling's effect on the formation energy.", "The hull is built from a list of measured and predicted phases of these elements, in the same method. Most of those were relaxed by a learned potential and then loosely by DFT, which in a few left the potential's cell as it was.", "Without spin–orbit coupling, which lowers free atoms of Tl, Pb, Bi and Po, the cohesive energy is too high.", "A label such as K1 counts that element's sites, in the structure's order.", "The formation energy is relative to bcc Rb, bcc K, hcp Tl and solid Br₂.", "Our list of phases has no other structure of this formula, so none was compared.", "Without spin–orbit coupling, the gap in r²SCAN+rVV10 of a halide of Tl or Pb is typically about 10% too narrow.", "With spin–orbit coupling a gap in r²SCAN+rVV10 is usually too narrow, so it needn't be nearer the real one than the gap without."], "values": {"formation_energy_eV_per_atom": -1.801, "energy_above_hull_meV_per_atom": 9, "cohesive_energy_eV_per_atom": 3.11, "band_gap_eV": 4.25, "gap_is_direct": false, "least_direct_gap_eV": 4.29, "density_g_per_cm3": 3.66, "volume_Å3_per_atom": 36.79, "magnetic_order": "none", "formation_energy_with_spin_orbit_eV_per_atom": -1.785, "band_gap_with_spin_orbit_eV": 3.94, "least_direct_gap_with_spin_orbit_eV": 3.94, "dimensions_of_bonding": 3, "is_polar": false, "nearest_neighbours_Å": {"K–Br": 3.26, "Tl–Br": 3.34, "Rb–Br": 3.37}, "neighbours": {"Rb": "6 Br (1 at 3.37, 2 at 3.38 and 3 at 3.40 Å) [RbBr₆ octahedron]", "K1 and K2": "6 Br at 3.26 to 3.31 Å [KBr₆ octahedron]", "Tl": "6 Br (2 at 3.34 and 4 at 3.35 Å) [TlBr₆ octahedron]", "Br1": "3 K at 3.27 Å and 3 Rb at 3.40 Å", "Br2": "3 K (2 at 3.26 and 1 at 3.31 Å), 1 Tl at 3.34 Å and 2 Rb at 3.38 Å", "Br3": "3 K (1 at 3.26 and 2 at 3.30 Å), 2 Tl at 3.35 Å and 1 Rb at 3.37 Å"}, "lowest_mixture_of_other_formulas": [{"formula": "KBr", "space_group": "Fm-3m", "share_of_atoms": 0.5, "formation_energy_eV_per_atom": -1.979, "structure_is_from": "the Materials Project"}, {"formula": "RbBr", "space_group": "Pm-3m", "share_of_atoms": 0.333, "formation_energy_eV_per_atom": -1.985, "structure_is_from": "the Materials Project"}, {"formula": "TlBr", "space_group": "Pm-3m", "share_of_atoms": 0.167, "formation_energy_eV_per_atom": -0.954, "structure_is_from": "the Materials Project"}], "energy_above_that_mixture_meV_per_atom": 9}, "structure": {"cell": {"a": 20.533, "b": 4.693, "c": 9.43, "beta": 103.7}, "sites": [["Rb", "4i", 0.3344, 0, 0.1692], ["K", "2a", 0, 0, 0], ["K", "4i", 0.3334, 0, 0.6663], ["Tl", "2c", 0, 0, 0.5], ["Br", "4i", 0.1639, 0, 0.0902], ["Br", "4i", 0.1675, 0, 0.574], ["Br", "4i", 0.4966, 0, 0.7517]], "relaxed_in": "r²SCAN+rVV10", "before_relaxation": {"source": "a calculated one from the Alexandria database", "space_group": "C2/m", "cell": {"a": 21.004, "b": 4.811, "c": 9.643, "beta": 103.43}, "sites": [["Rb", "4i", 0.3341, 0, 0.1692], ["K", "2a", 0, 0, 0], ["K", "4i", 0.334, 0, 0.6662], ["Tl", "2c", 0, 0, 0.5], ["Br", "4i", 0.1639, 0, 0.0895], ["Br", "4i", 0.1672, 0, 0.5746], ["Br", "4i", 0.4974, 0, 0.7507]]}}, "notes_on_the_results": {"notes": ["Through its 6 Br, Tl shares edges with 2 Tl. That count leaves out Rb and K.", "The RbBr in the mixture lies 3 meV per atom below its usual form, which is in space group Fm-3m (COD 9009737).", "No moments survive from a start with parallel spins.", "The band gap is indirect, from the zone-boundary point k = (1, 0, −0.5) to the zone-boundary point k = (0, 0, 0.5). The least direct gap lies at the zone-boundary point k = (1, 0, −0.5). Here k is in the reciprocal axes of the conventional cell."], "on_the_method": {"known_error": "On compounds with a large volume per atom in our tests, it missed measured formation enthalpies by 0.06 eV per atom and volumes by 1.7% on average. Its competing phases and elements may have used any of our builds. Put on one zero, their energies agreed within 0.13 meV per atom in nine of ten, but about one magnetic run in fifty ended in another state."}}, "run_times": {"relaxation_and_ground_state": ["The learned potential PET-MAD, first guess at the structure, which DFT may not use (12 atoms): 13 s on 4 vCPUs (AMD EPYC).", "Our DFT code, r²SCAN+rVV10 single point, 2 runs (12 atoms): 8 s (15 k-points) and 21 s (24 k-points, spin-polarised) on 4 vCPUs (Intel Xeon).", "Our DFT code, r²SCAN+rVV10 relaxation, 2 runs (12 atoms): 13 s (24 k-points, 5 steps) and 18 s (96 k-points, 2 steps) on 16 vCPUs (Intel Xeon).", "Our DFT code, r²SCAN+rVV10 single point with band energies, 2 runs (12 atoms, 24 k-points): 8 s (bands at 47 k-points) and 16 s (bands at 76 k-points) on 16 vCPUs (Intel Xeon).", "Our DFT code, r²SCAN+rVV10+SOC single point with band energies, 2 runs (12 atoms, 15 k-points): 10 s (bands at 12 k-points) and 29 s (with a search for the band edges over many further k-points) on 16 vCPUs (Intel Xeon).", "Together these used 28 vCPU-minutes."]}}